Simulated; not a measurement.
{"series": "Wet etching by HF, with 3 further water molecules: Si–H, with H or CH₃ on the centre", "what_changes": "the number of CH₃ groups on the centre", "about": "These values are gathered from the members' own records, and the series may have further members that aren't given here. A pair of members is compared in the methods that have both. The methods disagree on it if two put it in opposite orders, each by more than any stated margin, and it's otherwise too close to tell if one is within that margin. Signs are counted likewise. A percentage is null where the mean size is within the margin. Agreement between methods doesn't show that they're right.", "quantities": [{"quantity": "the free-energy barrier at 25 °C, in kJ/mol, as the largest rise from the separate reactants, their complex or an intermediate", "methods_and_checks": ["Each cluster is a free molecule, whose name gives the bond that breaks after a dash, or as atoms 1 and 2 of its SMILES, and one step's rate isn't a film's etch rate. The functionals' values are def2-TZVPD single points by PySCF 2.15.1, in SMD water unless another continuum is named, on B3LYP-D4's structures, which a learned potential proposed, and with B3LYP-D4's vibrations. Any CCSD(T) is Psi4 1.11's DLPNO, with MP2's correction to the basis limit and ωB97M-V's solvation. The separate reactants are the cluster alone, and the etchant with its waters, each at 1 mol/L but for water, which is pure. Every method's barrier is along the path whose top is the lowest found by ωB97M-V, though it may start from a minimum beside that path, and every method's highest free energy is on that same path, which needn't be the lowest by the other methods. These calculations missed their check against measurements. ωB97M-V's barriers are 13 kJ/mol (17%) off on average for molecules in water, and order 49 of 53 clearly different pairs rightly, but its differences are about as far off as the measured ones are large. Against films' etch rates it's 27 kJ/mol (30%) off for Si, Ge and their compounds, and 44 (54%) too low for metals' oxides. It orders only 24 of 35 clear pairs of films rightly, and wrongly makes nitride faster than silica in dilute HF, and Ge slower than Si in H₂O₂."], "members": [{"member": "SiH₃–H", "note": "Associative.", "ωB97M-V": 83.5, "PBE0-D3(BJ)": 81.3, "r²SCAN-D4": 76.7, "LC-ωPBE-D3(BJ)": 83.2, "CCSD(T)": 97.0, "ωB97M-V in C-PCM": 94.6}, {"member": "SiH₂(CH₃)–H", "note": "Direct.", "ωB97M-V": 97.6, "PBE0-D3(BJ)": 93.6, "r²SCAN-D4": 85.8, "LC-ωPBE-D3(BJ)": 97.9, "CCSD(T)": 110.2, "ωB97M-V in C-PCM": 106.3}, {"member": "SiH(CH₃)₂–H", "note": "Direct.", "ωB97M-V": 107.1, "PBE0-D3(BJ)": 104.7, "r²SCAN-D4": 95.6, "LC-ωPBE-D3(BJ)": 108.2, "CCSD(T)": 120.7, "ωB97M-V in C-PCM": 116.2}, {"member": "Si(CH₃)₃–H", "note": "Direct.", "ωB97M-V": 127.5, "PBE0-D3(BJ)": 128.3, "r²SCAN-D4": 116.8, "LC-ωPBE-D3(BJ)": 131.3, "CCSD(T)": 141.8, "ωB97M-V in C-PCM": 141.9}], "agreement": {"margin": 4.0, "all methods": {"on_each_member's_sign": {"agree": 4, "disagree": 0}, "on_each_pair's_order": {"agree": 6, "disagree": 0}}, "PBE0-D3(BJ) against ωB97M-V": {"on_each_member's_sign": {"agree": 4, "disagree": 0}, "on_each_pair's_order": {"agree": 6, "disagree": 0}, "mean_difference": -1.95, "mean_absolute_difference_as_percent_of_the_mean_size": 2.3, "mean_absolute_difference_in_changes_between_members_as_percent_of_their_mean_size": 10.3}, "r²SCAN-D4 against ωB97M-V": {"on_each_member's_sign": {"agree": 4, "disagree": 0}, "on_each_pair's_order": {"agree": 6, "disagree": 0}, "mean_difference": -10.2, "mean_absolute_difference_as_percent_of_the_mean_size": 9.8, "mean_absolute_difference_in_changes_between_members_as_percent_of_their_mean_size": 11.2}, "LC-ωPBE-D3(BJ) against ωB97M-V": {"on_each_member's_sign": {"agree": 4, "disagree": 0}, "on_each_pair's_order": {"agree": 6, "disagree": 0}, "mean_difference": 1.23, "mean_absolute_difference_as_percent_of_the_mean_size": 1.3, "mean_absolute_difference_in_changes_between_members_as_percent_of_their_mean_size": 9.3}, "CCSD(T) against ωB97M-V": {"on_each_member's_sign": {"agree": 4, "disagree": 0}, "on_each_pair's_order": {"agree": 6, "disagree": 0}, "mean_difference": 13.5, "mean_absolute_difference_as_percent_of_the_mean_size": 13.0, "mean_absolute_difference_in_changes_between_members_as_percent_of_their_mean_size": 3.7}, "ωB97M-V in C-PCM against ωB97M-V": {"on_each_member's_sign": {"agree": 4, "disagree": 0}, "on_each_pair's_order": {"agree": 6, "disagree": 0}, "mean_difference": 10.8, "mean_absolute_difference_as_percent_of_the_mean_size": 10.4, "mean_absolute_difference_in_changes_between_members_as_percent_of_their_mean_size": 13.5}}}, {"quantity": "the path's highest free energy above the separate reactants at 25 °C, in kJ/mol", "methods_and_checks": ["Each cluster is a free molecule, whose name gives the bond that breaks after a dash, or as atoms 1 and 2 of its SMILES, and one step's rate isn't a film's etch rate. The functionals' values are def2-TZVPD single points by PySCF 2.15.1, in SMD water unless another continuum is named, on B3LYP-D4's structures, which a learned potential proposed, and with B3LYP-D4's vibrations. Any CCSD(T) is Psi4 1.11's DLPNO, with MP2's correction to the basis limit and ωB97M-V's solvation. The separate reactants are the cluster alone, and the etchant with its waters, each at 1 mol/L but for water, which is pure. Every method's barrier is along the path whose top is the lowest found by ωB97M-V, though it may start from a minimum beside that path, and every method's highest free energy is on that same path, which needn't be the lowest by the other methods. These calculations missed their check against measurements. ωB97M-V's barriers are 13 kJ/mol (17%) off on average for molecules in water, and order 49 of 53 clearly different pairs rightly, but its differences are about as far off as the measured ones are large. Against films' etch rates it's 27 kJ/mol (30%) off for Si, Ge and their compounds, and 44 (54%) too low for metals' oxides. It orders only 24 of 35 clear pairs of films rightly, and wrongly makes nitride faster than silica in dilute HF, and Ge slower than Si in H₂O₂."], "members": [{"member": "SiH₃–H", "ωB97M-V": 83.5, "PBE0-D3(BJ)": 81.3, "r²SCAN-D4": 76.7, "LC-ωPBE-D3(BJ)": 83.2, "CCSD(T)": 97.0, "ωB97M-V in C-PCM": 94.6}, {"member": "SiH₂(CH₃)–H", "ωB97M-V": 97.6, "PBE0-D3(BJ)": 93.6, "r²SCAN-D4": 85.8, "LC-ωPBE-D3(BJ)": 97.9, "CCSD(T)": 110.2, "ωB97M-V in C-PCM": 106.3}, {"member": "SiH(CH₃)₂–H", "ωB97M-V": 107.1, "PBE0-D3(BJ)": 104.7, "r²SCAN-D4": 95.6, "LC-ωPBE-D3(BJ)": 108.2, "CCSD(T)": 120.7, "ωB97M-V in C-PCM": 116.2}, {"member": "Si(CH₃)₃–H", "ωB97M-V": 127.5, "PBE0-D3(BJ)": 128.3, "r²SCAN-D4": 116.8, "LC-ωPBE-D3(BJ)": 131.3, "CCSD(T)": 141.8, "ωB97M-V in C-PCM": 141.9}], "agreement": {"margin": 4.0, "all methods": {"on_each_member's_sign": {"agree": 4, "disagree": 0}, "on_each_pair's_order": {"agree": 6, "disagree": 0}}, "PBE0-D3(BJ) against ωB97M-V": {"on_each_member's_sign": {"agree": 4, "disagree": 0}, "on_each_pair's_order": {"agree": 6, "disagree": 0}, "mean_difference": -1.95, "mean_absolute_difference_as_percent_of_the_mean_size": 2.3, "mean_absolute_difference_in_changes_between_members_as_percent_of_their_mean_size": 10.3}, "r²SCAN-D4 against ωB97M-V": {"on_each_member's_sign": {"agree": 4, "disagree": 0}, "on_each_pair's_order": {"agree": 6, "disagree": 0}, "mean_difference": -10.2, "mean_absolute_difference_as_percent_of_the_mean_size": 9.8, "mean_absolute_difference_in_changes_between_members_as_percent_of_their_mean_size": 11.2}, "LC-ωPBE-D3(BJ) against ωB97M-V": {"on_each_member's_sign": {"agree": 4, "disagree": 0}, "on_each_pair's_order": {"agree": 6, "disagree": 0}, "mean_difference": 1.23, "mean_absolute_difference_as_percent_of_the_mean_size": 1.3, "mean_absolute_difference_in_changes_between_members_as_percent_of_their_mean_size": 9.3}, "CCSD(T) against ωB97M-V": {"on_each_member's_sign": {"agree": 4, "disagree": 0}, "on_each_pair's_order": {"agree": 6, "disagree": 0}, "mean_difference": 13.5, "mean_absolute_difference_as_percent_of_the_mean_size": 13.0, "mean_absolute_difference_in_changes_between_members_as_percent_of_their_mean_size": 3.7}, "ωB97M-V in C-PCM against ωB97M-V": {"on_each_member's_sign": {"agree": 4, "disagree": 0}, "on_each_pair's_order": {"agree": 6, "disagree": 0}, "mean_difference": 10.8, "mean_absolute_difference_as_percent_of_the_mean_size": 10.4, "mean_absolute_difference_in_changes_between_members_as_percent_of_their_mean_size": 13.5}}}, {"quantity": "the free energy of the whole reaction with the neutral reagent, between separate molecules with no explicit water at 25 °C, in kJ/mol", "methods_and_checks": ["Each cluster is a free molecule, whose name gives the bond that breaks after a dash, or as atoms 1 and 2 of its SMILES, and one step's rate isn't a film's etch rate. The functionals' values are def2-TZVPD single points by PySCF 2.15.1, in SMD water unless another continuum is named, on B3LYP-D4's structures, which a learned potential proposed, and with B3LYP-D4's vibrations. Any CCSD(T) is Psi4 1.11's DLPNO, with MP2's correction to the basis limit and ωB97M-V's solvation. The separate reactants are the cluster alone, and the etchant with its waters, each at 1 mol/L but for water, which is pure.", "Against eight measured equilibria, ωB97M-V's net reactions are 28 kJ/mol (109%) too favourable for the four in which HF replaces a borate's OH, and 6 (47%) off on average for the rest.", "Against the NBS tables (Wagman et al., J. Phys. Chem. Ref. Data 11, Suppl. 2, 1982), ωB97M-V in SMD hydrates a lone HF 14 kJ/mol (43%) too weakly, and a water 4 kJ/mol (16%) too strongly, which by itself makes the side with HF too high."], "members": [{"member": "SiH₃–H", "ωB97M-V": -87.5, "PBE0-D3(BJ)": -78.3, "r²SCAN-D4": -92.1, "LC-ωPBE-D3(BJ)": -82.3, "CCSD(T)": -87.3, "ωB97M-V in C-PCM": -92.0}, {"member": "SiH₂(CH₃)–H", "ωB97M-V": -102.1, "PBE0-D3(BJ)": -92.7, "r²SCAN-D4": -107.4, "LC-ωPBE-D3(BJ)": -97.0, "CCSD(T)": -100.7, "ωB97M-V in C-PCM": -106.3}, {"member": "SiH(CH₃)₂–H", "ωB97M-V": -113.7, "PBE0-D3(BJ)": -104.0, "r²SCAN-D4": -119.5, "LC-ωPBE-D3(BJ)": -108.5, "CCSD(T)": -111.3, "ωB97M-V in C-PCM": -117.6}, {"member": "Si(CH₃)₃–H", "ωB97M-V": -122.8, "PBE0-D3(BJ)": -112.9, "r²SCAN-D4": -128.9, "LC-ωPBE-D3(BJ)": -117.8, "CCSD(T)": -119.8, "ωB97M-V in C-PCM": -126.5}], "agreement": {"margin": 4.0, "all methods": {"on_each_member's_sign": {"agree": 4, "disagree": 0}, "on_each_pair's_order": {"agree": 6, "disagree": 0}}, "PBE0-D3(BJ) against ωB97M-V": {"on_each_member's_sign": {"agree": 4, "disagree": 0}, "on_each_pair's_order": {"agree": 6, "disagree": 0}, "mean_difference": 9.55, "mean_absolute_difference_as_percent_of_the_mean_size": 9.0, "mean_absolute_difference_in_changes_between_members_as_percent_of_their_mean_size": 2.0}, "r²SCAN-D4 against ωB97M-V": {"on_each_member's_sign": {"agree": 4, "disagree": 0}, "on_each_pair's_order": {"agree": 6, "disagree": 0}, "mean_difference": -5.45, "mean_absolute_difference_as_percent_of_the_mean_size": 5.1, "mean_absolute_difference_in_changes_between_members_as_percent_of_their_mean_size": 4.3}, "LC-ωPBE-D3(BJ) against ωB97M-V": {"on_each_member's_sign": {"agree": 4, "disagree": 0}, "on_each_pair's_order": {"agree": 6, "disagree": 0}, "mean_difference": 5.12, "mean_absolute_difference_as_percent_of_the_mean_size": 4.8, "mean_absolute_difference_in_changes_between_members_as_percent_of_their_mean_size": 0.6}, "CCSD(T) against ωB97M-V": {"on_each_member's_sign": {"agree": 4, "disagree": 0}, "on_each_pair's_order": {"agree": 6, "disagree": 0}, "mean_difference": 1.75, "mean_absolute_difference_as_percent_of_the_mean_size": 1.6, "mean_absolute_difference_in_changes_between_members_as_percent_of_their_mean_size": 8.0}, "ωB97M-V in C-PCM against ωB97M-V": {"on_each_member's_sign": {"agree": 4, "disagree": 0}, "on_each_pair's_order": {"agree": 6, "disagree": 0}, "mean_difference": -4.07, "mean_absolute_difference_as_percent_of_the_mean_size": 3.8, "mean_absolute_difference_in_changes_between_members_as_percent_of_their_mean_size": 2.3}}}]}